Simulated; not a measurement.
{"formula": "RhCu3", "space_group": "C2/m", "property": "plasma frequency and Fermi velocity", "method": {"name": "r²SCAN", "program": "The DFT code and BoltzTraP2 26.3.1", "known_error": "In our tests on 28 metals, its plasma frequencies missed the measured ones by 13% in the median and were mostly too high, most of all in the magnets Fe and FeSn, at 1.7 and 2.6 times the measured."}, "notes": ["BoltzTraP2 interpolated the bands from 1675 irreducible k-points. The sums over the Fermi surface are at 300 K, without spin–orbit coupling. The plasma frequency is Drude's, unscreened. All electrons are taken to have one mean free path λ, which isn't calculated. Correlations that make electrons heavier are left out.", "These are the figures of the magnetic order that is given, and can change much with that order."], "caution": "The crystal's structure or ground state is in some doubt; see the notes after the results.", "structure": {"cell": {"a": 8.589, "b": 2.596, "c": 4.453, "beta": 101.24}, "sites": [["Rh", "2a", 0, 0, 0], ["Cu", "2d", 0, 0.5, 0.5], ["Cu", "4i", 0.2479, 0, 0.7449]], "relaxed_in": "r²SCAN", "starting_structure": "a calculated one from the Alexandria database"}, "values": {"plasma_frequency_eV": 5.11, "rms_fermi_velocity_1e5_m_per_s": 4.89, "resistivity_times_mean_free_path_1e-16_ohm_m2": 9.98, "lowest_plasma_frequency_eV": 4.13, "highest_plasma_frequency_eV": 5.9, "resistivity_times_mean_free_path_along_best_axis_1e-16_ohm_m2": 7.18, "resistivity_times_mean_free_path_along_worst_axis_1e-16_ohm_m2": 16.0}, "ground_state": {"method": "r²SCAN", "program": "dft", "energy_above_hull_meV_per_atom": 37, "magnetic_order": "antiferromagnetic", "kind_of_order_is_decided_in_this_method": false}, "notes_on_the_results": {"notes": ["The plasma frequency is 5.90 eV along b, 5.16 at 9° from c and 4.13 at 9° from the normal to the bc plane, with a root mean square of 5.11. On their own k-mesh, these sums have 0.51 states per eV and atom at the Fermi level.", "The resistivity times λ is 7.18 × 10⁻¹⁶ Ω m² along b, 10.1 at 11° from c and 16.0 at 11° from the normal to the bc plane, with a harmonic mean of 9.98.", "The remaining notes are on the crystal's structure and ground state.", "Another structure of this formula, one from Alexandria in space group Pnma, lies 28 meV per atom below the crystal.", "The magnetic order is undecided, since the lowest states are too close to rank with confidence. DFT often gives a metal weak moments that the real one lacks, so this one's may not be real.", "The ground state leaves out spin–orbit coupling, which is strong on Rh, and can change or remove the moments, and with them the order and any gap."]}, "run_times": {"this_property": ["r²SCAN single point with band energies, 9 runs (8 atoms, 2,592 k-points, spin-polarised): from 28 s (bands at 287 k-points) to 1.9 min (bands at 419 k-points) on 16 vCPUs, summing to 12 min.", "BoltzTraP2, band interpolation and Boltzmann transport, 3 runs (8 atoms, 18 bands): from 15 s (239 irreducible k-points) to 24 s (1,675 irreducible k-points) on 4 vCPUs (AMD EPYC), summing to 54 s.", "Together these used 3.2 vCPU-hours."]}}